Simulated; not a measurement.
{"fragment": "Zr(cyclo[C(CH3)CHCCHCH])(MeCp)", "formula": "ZrC12H13", "abbreviations": {"MeCp": "methylcyclopentadienyl, C6H7"}, "face": "D0₂₃-ZrAl₃(110)", "about": "Part of a network of reactions for the thermal atomic layer deposition of ZrAl3 on itself. The slab was cut from the crystal at rev-vdW-DF2's lattice (a = 4.007, c = 17.296 Å), and is 8.6 Å thick, with its lowest 57% of atoms held and Al outermost. In rev-vdW-DF2 it had the lowest surface energy of 26 endings of 5 low-index faces that aren't polar, each in its smallest cell, at chemical potentials midway between those of the film's equilibria with its two neighbouring solids. In rev-vdW-DF2's tests of this slab with Cl, CO and an adatom, a finer k-mesh than the energies' moved an energy of adsorption by up to 0.03 eV (1.9%), a wider cell (where the site was the same) by 0.01 eV (0.7%), and more held layers by 0.05 eV (3.6%), where the percentages are of those energies' mean size. The film is taken to be this form of the crystal, though it may grow in another, or be amorphous.", "method": "Plane-wave PAW DFT. rev-vdW-DF2 made the structures and vibrations, from starts that learned potentials proposed, and r²SCAN+rVV10, optB88-vdW and RPBE are single points on those structures. optB88-vdW is close kin to rev-vdW-DF2, so their agreement shows little, and RPBE has no dispersion, so it binds large fragments too weakly. A star marks what is adsorbed. Each fragment is alone in its cell on a clean face, where a film that grows is crowded and rough. Energies are electronic, with no zero-point energy unless they say so. The slab is Al110Zr30, with its lowest 80 atoms held, in a cell of 2.45 nm² by 27.5 Å, with a dipole correction. Its k-mesh is 2×2 shifted for structures and 2×2 shifted for energies, which are extrapolated from a Gaussian smearing of 0.2 eV. Each energy had a search for lower electronic states. rev-vdW-DF2's also tested for a magnet, and the other methods have spin only where it found one. Free molecules and solids were relaxed in rev-vdW-DF2 too, in cells and meshes of their own, and each method has one cutoff for them and the slab. Atoms count as bonded within 1.22 times the sum of their covalent radii plus 0.1 Å, and hollows of different stacking aren't told apart. Wavenumbers are with the slab held still, so by the reduced mass the stretch of a bond to one of its atoms is too low, by up to about half where that atom is much the lighter.", "search": "The learned potential PET-MAD relaxed 112 starts, which were made by docking it at random sites. It then tried 96 changes to the lowest. Another learned potential relaxed 144 more starts. DFT relaxed 4 of the proposed structures.", "known_errors": ["Against 9 binding energies of H, O and small molecules on Ru, Rh and Ir, derived from measurements, the mean absolute error was 0.33 eV (29% of the mean size) in rev-vdW-DF2, 0.49 (43%) in r²SCAN+rVV10, 0.33 (29%) in optB88-vdW and 0.29 (25%) in RPBE. In rev-vdW-DF2, all of them were too strong. RPBE's error is mostly that of NH₃ and two alkanes, which it binds too weakly or not at all. In rev-vdW-DF2, 7 differences between them of over 0.2 eV (0.61 on average) were 25% off, and 100% had the right sign. So rev-vdW-DF2 missed our pass mark (0.2 eV and 25%, with differences under 50% off and 85% right in sign). Trends between faces are barely tested. No measured case had a halogen, a precursor or a large ligand, or was on Mo or a compound.", "In all 26 whole reactions that were checked against tabulated enthalpies (of metal halides, carbonyls and RuO₄), all four methods put the way from the gaseous precursor to the film too far uphill, by a mean 1.6 to 1.9 eV a molecule (47% to 57% of the mean size). Their spread doesn't show this error, and how it's shared among the steps is unknown.", "A random 75 early fragments were searched again, about three times as hard and from another seed. In rev-vdW-DF2 that found a state over 0.1 eV lower (3% of a mean formation energy) in 6 of them, by at most 0.8 eV. The larger ones among them had had about 50 to 65 starts on PET-MAD, where later ones have 112."], "first_starts_that_became_something_else_on_PET-MAD": {"Zr([CH3][C]1[CH][CH][C]([CH]2[CH][CH][CH][C]2[CH3])[CH]1)*": 1, "ZrH(cyclo[C(CH3)CHCCHCH])2*": 1, "Zr([CH3][C]1[CH][CH][C]([CH]2[CH][CH][C]([CH3])[CH]2)[CH]1)*": 1, "Zr(cyclo[C(CH3)CCHCCH])(MeCp)* + H*": 1, "others": 1}, "formation_energy_eV": {"reaction": "Zr(solid) + 12 CH4(g) → Zr(cyclo[C(CH3)CHCCHCH])(MeCp)* + 17.5 H2(g)", "rev-vdW-DF2": 9.52, "r²SCAN+rVV10": 10.91, "optB88-vdW": 9.42, "RPBE": 12.54, "range": "3.12 eV, 29% of their mean size (1.49 eV without RPBE)", "signs": "agree"}, "in_rev-vdW-DF2": {"bonded": "Zr to 5 Al; C to 1 Al (×4)", "bonds_to_the_slab_Å": {"Zr1–Al(s)": [2.84, 2.9, 2.97, 2.98, 3.05], "C20–Al(s)": [2.4], "C22–Al(s)": [2.12], "C23–Al(s)": [2.51], "C25–Al(s)": [2.27]}, "own_bonds_Å": {"Zr1–C6": 2.54, "C2–C6": 1.5, "Zr1–C7": 2.51, "C6–C7": 1.42, "Zr1–C9": 2.52, "C7–C9": 1.43, "Zr1–C11": 2.52, "C9–C11": 1.42, "Zr1–C13": 2.52, "C6–C13": 1.43, "C11–C13": 1.42, "C15–C19": 1.49, "C19–C20": 1.41, "Zr1–C22": 2.32, "C20–C22": 1.45, "C22–C23": 1.44, "C19–C25": 1.42, "C23–C25": 1.44}, "bader_charge_e": -0.48, "bader_charges_e": {"Zr1": 1.42, "C2": 0.04, "C6": -0.1, "C7": -0.17, "C9": -0.18, "C11": -0.15, "C13": -0.16, "C15": 0.03, "C19": -0.04, "C20": -0.2, "C22": -0.75, "C23": -0.2, "C25": -0.35}, "work_function_eV": {"clean": 4.21, "with_it": 3.89}, "largest_move_of_a_slab_atom_Å": 0.33, "poses_and_their_eV_above_it_on_the_structures_mesh": [["Zr to 5 Al; C to 1 Al (×4)", 0.0], ["Zr to 3 Al and 1 Zr; C to 2 Al", 0.18], ["Zr to 4 Al and 1 Zr; C to 1 Al (×2)", 0.26], ["Zr to 3 Al and 1 Zr; C to 1 Al (×2)", 0.36]], "structure_Å": "Zr1 0.00 0.00 1.36; C2 1.03 -0.80 4.74; H3 1.00 -0.48 5.79; H4 2.08 -0.82 4.42; H5 0.64 -1.83 4.69; C6 0.21 0.13 3.89; C7 0.65 1.37 3.36; H8 1.66 1.78 3.44; C9 -0.47 2.03 2.78; H10 -0.47 3.05 2.38; C11 -1.60 1.19 2.92; H12 -2.61 1.40 2.57; C13 -1.18 0.01 3.59; H14 -1.81 -0.84 3.86; C15 0.95 -5.64 3.21; H16 -0.05 -6.00 2.92; H17 1.70 -6.37 2.88; H18 0.98 -5.62 4.31; C19 1.22 -4.29 2.64; C20 0.26 -3.29 2.34; H21 -0.81 -3.42 2.49; C22 0.89 -2.09 1.85; C23 2.30 -2.41 1.84; H24 3.10 -1.70 1.63; C25 2.50 -3.74 2.33; H26 3.45 -4.17 2.65; Al(s) -0.03 -0.06 -1.48; Al(s) -0.06 -2.66 0.05; Al(s) -2.36 -1.10 0.09; Al(s) 2.32 1.08 -0.16; Al(s) -0.07 2.55 -0.32; Al(s) 2.53 -4.22 0.11"}, "notes_on_the_results": {"doubts": ["It has a ring that lies on the slab, and holds its Zr by only one carbon, so it's well on the way to splitting."]}, "run_times": ["a search for a fragment's poses with the learned potential PET-MAD (166 atoms): 2,091 s on 16 vCPUs (AMD EPYC).", "relaxations with a learned potential, and not DFT (166 atoms): 51 s on one shared H100.", "rev-vdW-DF2 relaxation of a slab, 5 runs (140 to 166 atoms): 65 to 1,266 s each on 16 vCPUs (AMD EPYC).", "rev-vdW-DF2 single point on a slab, with a search for lower electronic states, 3 runs (140 to 166 atoms): 54 to 476 s each on 16 vCPUs (AMD EPYC, Intel Xeon).", "r²SCAN+rVV10 single point on a slab, with a search for lower electronic states, 2 runs (140 to 166 atoms): 318 to 623 s each on 16 vCPUs (Intel Xeon).", "optB88-vdW single point on a slab, with a search for lower electronic states, 2 runs (140 to 166 atoms): 87 to 137 s each on 16 vCPUs (Intel Xeon).", "RPBE single point on a slab, with a search for lower electronic states, 2 runs (140 to 166 atoms): 33 to 55 s each on 16 vCPUs (AMD EPYC).", "rev-vdW-DF2 force constants of an adsorbate by finite differences in the DFT code, 5 runs (166 atoms): 884 to 2,794 s each on 16 vCPUs (AMD EPYC, Intel Xeon)."]}